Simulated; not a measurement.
{"formula": "TlZnRhF6", "space_group": "Imma", "property": "effective masses", "method": {"name": "r²SCAN without spin–orbit coupling or phonons, as the bare bands' conductivity masses, averaged over each edge's carriers at 300 K", "program": "The DFT code and BoltzTraP2 26.3.1"}, "notes": ["A carrier's mass is the harmonic mean over directions.", "The distance to the next band is the least at one k-point, among the states within 0.1 eV of the edge.", "Spin–orbit coupling on its heavy atoms can change the masses markedly.", "Values are capped at 50 mₑ. A heavier mass is only rough, and the interpolation's noise can make it far too light.", "Coordinates of k are in the reciprocal axes of the conventional cell.", "The remaining notes are on the crystal's structure and ground state.", "In our tests on compounds of Rh, Ir, Pd, Pt or Au with oxygen or a halogen, the gap in r²SCAN was typically 30 to 50% narrower than HSE06's, which may itself be too wide."], "caution": "Some of these results are doubtful; see the notes after them.", "values": {"electron_mass_mₑ": 2.9, "electron_masses_by_direction_mₑ": {"along b": 1.1, "along a": 14, "along c": 15}, "electron_density_of_states_mass_mₑ": 4.3, "effective_density_of_conduction_states_at_300_K_per_cm3": 2.2e+20, "conduction_bottom_at": "Γ", "distance_to_the_next_conduction_band_eV": 0.65, "hole_mass_mₑ": 5.4, "hole_masses_by_direction_mₑ": {"along b": 1.9, "along a": "over 50", "along c": "over 50"}, "hole_density_of_states_mass_mₑ": 13, "effective_density_of_valence_states_at_300_K_per_cm3": 1.1e+21, "valence_top_at": "zone-boundary point k = (0.5, 0, 0.5)", "distance_to_the_next_valence_band_eV": 0.06}, "structure": {"cell": {"a": 7.261, "b": 7.26, "c": 10.567}, "sites": [["Tl", "4e", 0, 0.25, 0.5745], ["Zn", "4c", 0.25, 0.25, 0.25], ["Rh", "4a", 0, 0, 0], ["F", "4e", 0, 0.25, 0.3185], ["F", "4e", 0, 0.25, 0.9236], ["F", "16j", 0.2038, 0.0501, 0.1189]], "relaxed_in": "r²SCAN", "starting_structure": "a calculated one from the Alexandria database"}, "ground_state": {"method": "r²SCAN", "program": "dft", "energy_above_hull_meV_per_atom": 6, "magnetic_order": "none"}, "notes_on_the_results": {"notes": ["Holes, whose edge lies at the zone-boundary point k = (0.5, 0, 0.5): 1.87 mₑ along b, 67 along a and 1500 along c, with a harmonic mean of 5.44. Their density-of-states mass, with all bands and valleys, is 12.5 mₑ. At the edge's own wavevector, the next band lies 0.18 eV lower. Among the states within 0.1 eV of the edge, that vertical distance falls to about 0.06 eV.", "The gap of these bands, 1.80 eV, is well under HSE06's with spin–orbit coupling, 3.59, but HSE06 can overstate the gaps of such compounds, so either may be the nearer."], "on_the_method": {"known_error": "We have no test on bands as narrow as its holes', whose masses depend strongly on the functional, and whose real carriers often hop as small polarons."}}, "run_times": {"this_property": ["r²SCAN single point with band energies, 5 runs (18 atoms, 48 k-points): from 5 s (bands at 40 k-points) to 1.7 min (bands at 320 k-points) on 16 vCPUs, summing to 3.1 min.", "r²SCAN single point with band energies (18 atoms, 48 k-points, bands at 1 k-point): 8 s on 4 vCPUs (Intel Xeon).", "BoltzTraP2, band interpolation and Boltzmann transport (18 atoms, 7 bands, 507 irreducible k-points): 7 s on 4 vCPUs (AMD EPYC).", "Together these used 51 vCPU-minutes."]}}